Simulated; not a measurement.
{"formula": "Sr4YMg5", "space_group": "P4/mmm", "property": "magnetic ground state among collinear orders", "method": {"name": "r²SCAN", "program": "dft", "known_error": "On metals with no moment on V to Ni or in an f shell in our tests, it told rightly whether a magnet has a net moment or is an antiferromagnet in 4 of 7, gave moments to 7 of 18 that have no magnetic order, and made weak magnets' moments several times too large. Its competing phases and elements may have used any of our builds. Put on one zero, their energies agreed within 0.13 meV per atom in nine of ten, but about one magnetic run in fifty ended in another state."}, "notes": ["The moments are spins alone, and a site's is that within a sphere whose radius is about 0.4 of its atom's shortest bond."], "caution": "Some of these results are doubtful; see the notes after them.", "structure": {"cell": {"a": 4.067, "c": 21.039}, "sites": [["Sr", "2g", 0, 0, 0.1874], ["Sr", "2g", 0, 0, 0.3961], ["Y", "1a", 0, 0, 0], ["Mg", "1d", 0.5, 0.5, 0.5], ["Mg", "2h", 0.5, 0.5, 0.0808], ["Mg", "2h", 0.5, 0.5, 0.2924]], "relaxed_in": "r²SCAN", "starting_structure": "a calculated one from the Alexandria database"}, "values": {"magnetic_order": "ferromagnetic", "kind_of_order_is_decided_in_this_method": false, "net_moment_μB_per_formula_unit": 0.24, "magnetisation_T": 0.008, "site_moments_μB": {"Y": 0.12}, "spin_polarisation_at_fermi_level_percent": -3, "list_of_orders": [{"order": "parallel spins", "energy_meV_per_magnetic_atom": 0}, {"order": "no moments", "energy_meV_per_magnetic_atom": 9.1}]}, "ground_state": {"method": "r²SCAN", "program": "dft", "energy_above_hull_meV_per_atom": 41}, "notes_on_the_results": {"notes": ["By their coarse meshes of k-points, the list's energies can be several meV off.", "The polarisation is averaged over about 0.1 eV, and is negative since it favours the minority spin.", "The magnetic order is undecided, since a rougher run with opposed spins, which are slight within the atomic spheres, ended near or below parallel spins and wasn't followed up. The values are for the lowest of the other states. DFT often gives a metal weak moments that the real one lacks, so this one's may not be real.", "No state is clearly lower than this one, of those found from five collinear starts. The list's distances and energies, per Y, are from rougher runs with fewer k-points, on the structure relaxed from parallel spins. With the full k-points, and relaxed only where that promised a gain, the best other state lies 12.5 meV per Y higher. One rougher run, whose opposed spins are slight within the atomic spheres, ended 0.3 meV per Y above parallel spins, and isn't counted among the other states. So parallel spins may lead by less or not at all."]}}